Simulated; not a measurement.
{"formula": "Dy2ZnS4", "space_group": "Pnma", "property": "self-trapping of a carrier as a small polaron", "of": {"carrier": "hole"}, "method": {"name": "r²SCAN supercell at one k-point, searched from several distortions in PBEsol, with the carrier's self-interaction avoided by taking its energy from an orbital of the distorted, neutral cell and its forces from a run with a twentieth of it, and corrected for the cell's size", "program": "VASP 6.6.1, with our DFT code for the permittivities, and pydefect 0.10.1 for the correction", "known_error": "In 34 cases in oxides and halides, of which only three were free holes, it agreed with measurement on whether a carrier traps itself."}, "notes": ["Only a few of the crystal's bonds and sites were distorted, so a trap elsewhere isn't ruled out.", "The remaining notes are on the crystal's structure and ground state.", "Dy is calculated as trivalent, with its 4f electrons held in the core, so their moment and levels are left out. Its PAW file is pslibrary's, regenerated with an added f projector that was set by agreement with VASP.", "The gap in r²SCAN is usually too narrow, but the 4f levels that are left out, above all Pr's and Tb's, can really lie inside a wide gap, and make the real one narrower still."], "caution": "The crystal's structure or ground state is in some doubt; see the notes after the results.", "values": {"trapping_energy_eV": 0.0}, "structure": {"cell": {"a": 13.49, "b": 7.879, "c": 6.301}, "sites": [["Dy", "4a", 0, 0, 0], ["Dy", "4c", 0.2336, 0.25, 0.4939], ["Zn", "4c", 0.4081, 0.25, 0.911], ["S", "4c", 0.069, 0.25, 0.7419], ["S", "4c", 0.4098, 0.25, 0.2731], ["S", "8d", 0.1681, 0.5154, 0.2454]], "relaxed_in": "r²SCAN", "starting_structure": "a calculated one from the Materials Project"}, "ground_state": {"method": "r²SCAN", "program": "our DFT code", "energy_above_hull_meV_per_atom": 19, "magnetic_order_without_4f_moments": "none"}, "notes_on_the_results": {"notes": ["The supercell has 56 atoms, and its images lie 10.1 Å apart. In that cell, at one mean-value k-point, away from Γ, VASP relaxed five starting distortions with PBEsol, and then with r²SCAN the three lowest that stayed localised and the likeliest that didn't. In r²SCAN, at that k-point, the undistorted cell's highest filled orbital is 79% on S, 13% on Dy and 8% on Zn, counting only what lies within spheres about the atoms.", "No self-trapped hole was found. Held on a single S (one with 3 Dy and 1 Zn neighbours), it costs 0.15 eV more than a free hole at the valence-band top, and is on the verge of spreading out. So the trapping energy is given as 0. A large polaron, wider than the cell, isn't ruled out.", "A starting distortion around a single atom was calculated for S, and for no other element. The 4f shell of Dy is frozen, so the hole can't go into it here. If it does in the real crystal, it is trapped more deeply.", "The remaining notes are on the crystal's structure and ground state.", "Learned potentials relaxed some other structures of this formula and put them higher, and DFT didn't calculate them, so one may still be lower."]}, "run_times": {"this_property": ["Our DFT code, r²SCAN single point (28 atoms, 18 k-points): 33 s on 4 vCPUs (Intel Xeon).", "Our DFT code, r²SCAN DFPT Γ-point phonons, permittivity and Born charges with their ground state (28 atoms, 24 k-points, 192-point k-mesh for the field's response in a reduced basis): 13 min on 16 vCPUs (AMD EPYC).", "pydefect, finite-size charge corrections, 9 runs: 3 to 5 s each on 4 vCPUs (AMD EPYC), summing to 38 s."]}}